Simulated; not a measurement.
{"material": "amorphous SiO₂/largely crystalline HfO₂ with an oxide layer of 75% La and 25% Al", "family": "dipole layers between amorphous silica and largely crystalline hafnia", "design": {"dopant": "La", "codopant": "Al", "share": 25}, "added_cations_1e14_per_cm2": {"Al": 1.81, "La": 5.44}, "method": "Learned potentials made this structure. NEP89 quenched the two films, and PET-MAD relaxed them, and then, with every mass set to 25 u, melted the middle of the stack at 5000 K, held it at 3200 K for 4.5 ps, cooled it to 1400 K in 9 ps and then to 100 K, and relaxed it. r²SCAN at 500 eV (PAW, Γ point, dipole correction) then relaxed it for up to 12 steps, towards 0.12 eV/Å. Atoms tagged 0 stayed where the potentials put them, and those tagged 2 moved as one body. The undoped stacks' and crystalline oxides' values were calculated beforehand in the DFT code, with the same PAW files. A threshold shift is the vacuum step of a blank, which is the same stack with a layer of HfO₂, less this stack's.", "check_against_measurements": "This method missed its check: for six elements, differences between mean shifts were 0.32 V off, where 0.25 was allowed and predicting no change gives 0.44. That supports a large change's direction, and not its size. The other quantities are unchecked. Measured with Al alone, in other stacks: +40 mV for each 10¹⁴/cm² (Suarez-Segovia et al., IEEE Electron Device Letters), and +0.12 V for 0.56 nm of its oxide (Zheng et al., IEEE Transactions on Electron Devices, 2022).", "limits": "There is no silicon channel, gate metal or fixed charge, and the layer was put at the interface by hand. The potentials have no explicit long-range electrostatics. PET-MAD's energies favour large dipoles more than r²SCAN's do, so it probably exaggerates differences between layers. The slab's free faces can set its gap. The melt's height is fixed by an assumed volume for each oxide, which the added thickness mostly repeats.", "note": "This is one small glass. Its step scatters from glass to glass by 0.6 to 1.2 V, depending on the layer, so only the mean of many is a prediction. A state's shares are as the DFT code divides it among the atoms, and another division would give other shares.", "zero_of_the_shifts": "The blank only adds HfO₂ to HfO₂, which should shift nothing, yet its vacuum step lies 0.26 ± 0.05 V from that of the stack with no layer, for an unknown cause. So the zero of these shifts is unsure by about that much, and those from the blank were mostly more negative than the measured ones.", "threshold_shift_of_all_cells_V": {"mean": -0.486, "standard_error": 0.073, "cells": 128, "mean_from_the_stack_with_no_layer": -0.221}, "r2SCAN": {"vacuum_step_hafnia_less_silica_eV": -0.073, "slab_gap_eV": 3.134, "highest_filled_state_shares": {"O": 0.94, "Si": 0.0, "Hf": 0.04, "Al": 0.0, "La": 0.02}, "lowest_empty_state_shares": {"O": 0.54, "Si": 0.45, "Hf": 0.0, "Al": 0.0, "La": 0.01}, "threshold_shift_V": -1.217, "largest_force_left_eV_per_angstrom": 0.061, "dopants": {"Al": {"effective_coordination_number": 3.92, "oxygen_bond_angstrom": 1.781, "share_of_its_oxygens_on_Si": 0.5, "share_of_its_oxygens_on_Hf": 0.33}, "La": {"effective_coordination_number": 5.53, "oxygen_bond_angstrom": 2.416, "share_of_its_oxygens_on_Si": 0.38, "share_of_its_oxygens_on_Hf": 0.58}}, "Si_O_Si_bridges": 42, "oxygens_on_one_Si": 10, "O_O_bonds": 0}, "structure_from_the_learned_potentials": {"cell_angstrom": [10.5, 10.5, 29.0], "elements": "O Si O Si O O O Si Si Si Si O O O O O O O Si O O O O O O O O Si Si O O O Si Si Si Si O O O O O Si O Si Si O O Si O O O Si Si Si O O Si O O O O O O O O O O Si Si O O Si O O O Hf Hf O O O O Hf Hf O O Hf O O O Hf Hf O Hf O O O O O O Hf Hf Hf O Hf Hf O O O O O O O O O Hf Hf Hf O O O O Hf Hf O O O Hf O O Hf O Hf Hf O Hf O O O O Hf O O O O Al La La O O O La La O O La La O O O O O O Al O", "tags": "00011100100010000111001100100010110000110000111000011111110011111011111012211122112222122111112111222211121111111112222122222211112121212212222211111111111111111111", "positions_angstrom": [[5.39, 8.342, 5.681], [2.246, 3.444, 5.764], [2.34, 6.485, 7.749], [3.599, 9.009, 10.572], [10.281, 5.005, 11.511], [5.638, 10.42, 12.631], [1.194, 2.421, 5.047], [0.856, 8.887, 6.263], [7.655, 3.14, 9.501], [4.861, 2.137, 6.379], [2.404, 6.354, 6.119], [0.125, 1.775, 7.372], [10.444, 10.079, 13.217], [1.341, 10.381, 5.825], [5.27, 7.155, 7.996], [6.27, 3.005, 6.391], [5.158, 4.375, 8.239], [5.012, 4.78, 10.961], [2.653, 1.36, 10.606], [7.376, 6.678, 14.92], [3.773, 2.955, 5.472], [7.704, 4.504, 8.275], [9.552, 2.206, 15.336], [5.922, 7.699, 12.927], [3.962, 6.274, 5.751], [1.108, 8.76, 7.86], [2.394, 8.121, 9.989], [6.443, 4.4, 7.244], [5.823, 9.786, 6.294], [7.312, 9.922, 5.705], [9.372, 10.128, 10.668], [1.628, 7.661, 5.524], [6.145, 6.434, 13.959], [6.252, 4.071, 11.815], [0.986, 2.712, 8.352], [5.941, 8.342, 8.852], [6.418, 5.698, 6.252], [5.719, 9.681, 7.923], [3.478, 0.058, 10.09], [7.17, 1.551, 13.958], [4.353, 1.982, 7.93], [0.433, 1.247, 5.868], [5.031, 0.62, 5.821], [8.786, 10.09, 6.258], [9.651, 9.384, 12.068], [5.0, 8.357, 10.157], [3.586, 8.899, 12.197], [1.553, 7.498, 8.762], [9.752, 8.802, 5.995], [9.444, 0.815, 5.406], [1.853, 4.984, 5.429], [3.473, 4.294, 11.329], [0.586, 5.065, 10.153], [4.981, 9.0, 13.128], [2.302, 1.294, 12.12], [3.669, 2.815, 10.33], [5.688, 1.379, 13.41], [6.157, 2.507, 9.613], [0.121, 3.906, 8.999], [8.699, 10.322, 7.873], [7.359, 9.008, 9.551], [7.642, 3.944, 10.943], [4.717, 6.033, 14.615], [0.433, 6.543, 9.443], [1.528, 1.741, 9.523], [2.088, 3.343, 7.363], [2.229, 4.896, 10.501], [8.326, 10.407, 9.417], [4.775, 3.025, 9.045], [8.366, 1.642, 9.527], [5.606, 2.685, 12.371], [5.295, 6.881, 6.394], [0.823, 9.502, 18.057], [7.753, 0.594, 23.949], [7.425, 9.344, 22.136], [4.711, 9.321, 19.756], [2.228, 0.542, 18.202], [0.031, 5.903, 18.225], [10.194, 0.598, 23.898], [4.897, 9.35, 21.939], [6.13, 2.335, 18.305], [2.117, 5.846, 19.281], [1.063, 4.093, 22.424], [2.502, 4.092, 23.951], [4.944, 7.598, 23.898], [8.899, 5.844, 23.524], [3.48, 0.792, 19.887], [7.753, 4.093, 23.953], [2.176, 2.343, 22.137], [4.537, 2.508, 19.577], [0.599, 6.989, 16.394], [6.057, 0.468, 20.259], [10.376, 2.502, 19.867], [3.462, 9.43, 18.134], [2.503, 0.592, 23.951], [7.553, 0.762, 16.558], [5.443, 6.419, 17.74], [6.034, 9.33, 18.167], [7.425, 2.345, 22.137], [3.648, 5.843, 23.526], [3.649, 9.342, 23.524], [6.313, 4.095, 22.426], [0.189, 5.567, 15.093], [5.277, 5.952, 19.663], [10.27, 9.193, 19.738], [2.175, 9.344, 22.136], [6.008, 7.726, 20.331], [8.817, 7.804, 19.824], [3.384, 4.244, 12.894], [1.009, 4.278, 20.281], [5.514, 3.406, 15.386], [6.027, 4.012, 20.262], [0.665, 0.576, 20.256], [2.327, 6.183, 17.308], [7.576, 3.716, 18.818], [1.062, 0.594, 22.425], [8.899, 2.344, 23.526], [10.194, 4.099, 23.895], [10.148, 2.351, 21.94], [3.736, 1.928, 17.608], [7.754, 7.593, 23.95], [1.063, 7.594, 22.423], [8.898, 9.343, 23.525], [2.503, 7.592, 23.949], [10.147, 9.353, 21.939], [10.147, 5.852, 21.939], [7.186, 0.483, 18.535], [0.865, 7.405, 20.262], [8.821, 9.85, 18.436], [9.529, 5.979, 19.963], [2.175, 5.842, 22.136], [7.593, 2.498, 15.683], [6.313, 7.594, 22.425], [8.999, 4.023, 20.202], [6.312, 0.593, 22.424], [9.445, 8.074, 16.267], [7.426, 5.843, 22.138], [10.194, 7.599, 23.895], [3.584, 7.165, 19.683], [3.648, 2.343, 23.526], [4.898, 2.349, 21.942], [4.943, 4.098, 23.897], [4.944, 0.595, 23.897], [4.897, 5.852, 21.941], [4.146, 2.348, 15.961], [9.244, 5.921, 13.33], [9.886, 10.355, 16.261], [4.406, 1.322, 14.462], [9.196, 7.903, 12.21], [1.693, 0.804, 16.1], [2.291, 10.35, 14.084], [7.562, 7.521, 17.608], [3.657, 4.413, 19.387], [6.673, 5.12, 13.006], [3.925, 7.775, 16.556], [0.748, 3.444, 16.204], [8.636, 1.898, 19.055], [8.168, 3.963, 16.948], [2.95, 3.574, 15.471], [0.939, 2.282, 18.209], [7.576, 5.746, 19.087], [4.398, 9.08, 14.608], [4.166, 4.372, 14.5], [1.738, 8.309, 15.465]]}, "structure_after_r2SCAN": {"cell_angstrom": [10.5, 10.5, 29.0], "elements": "O Si O Si O O O Si Si Si Si O O O O O O O Si O O O O O O O O Si Si O O O Si Si Si Si O O O O O Si O Si Si O O Si O O O Si Si Si O O Si O O O O O O O O O O Si Si O O Si O O O Hf Hf O O O O Hf Hf O O Hf O O O Hf Hf O Hf O O O O O O Hf Hf Hf O Hf Hf O O O O O O O O O Hf Hf Hf O O O O Hf Hf O O O Hf O O Hf O Hf Hf O Hf O O O O Hf O O O O Al La La O O O La La O O La La O O O O O O Al O", "tags": "00011100100010000111001100100010110000110000111000011111110011111011111012211122112222122111112111222211121111111112222122222211112121212212222211111111111111111111", "positions_angstrom": [[5.39, 8.342, 5.681], [2.246, 3.444, 5.764], [2.34, 6.485, 7.749], [3.584, 9.044, 10.549], [10.294, 4.999, 11.481], [5.626, 10.567, 12.494], [1.194, 2.421, 5.047], [0.856, 8.887, 6.263], [7.653, 3.145, 9.488], [4.861, 2.137, 6.379], [2.404, 6.354, 6.119], [0.125, 1.775, 7.372], [10.443, 10.233, 13.222], [1.341, 10.381, 5.825], [5.27, 7.155, 7.996], [6.27, 3.005, 6.391], [5.158, 4.375, 8.239], [5.004, 4.847, 10.825], [2.665, 1.399, 10.579], [7.403, 6.816, 14.753], [3.773, 2.955, 5.472], [7.704, 4.504, 8.275], [9.577, 2.416, 15.043], [5.974, 7.855, 12.77], [3.962, 6.274, 5.751], [1.108, 8.76, 7.86], [2.388, 8.13, 9.984], [6.443, 4.4, 7.244], [5.823, 9.786, 6.294], [7.312, 9.922, 5.705], [9.364, 10.186, 10.668], [1.628, 7.661, 5.524], [6.157, 6.594, 13.81], [6.23, 4.173, 11.729], [0.986, 2.712, 8.352], [5.941, 8.342, 8.852], [6.418, 5.698, 6.252], [5.719, 9.681, 7.923], [3.454, 0.083, 10.044], [7.222, 1.74, 13.729], [4.353, 1.982, 7.93], [0.433, 1.247, 5.868], [5.031, 0.62, 5.821], [8.786, 10.09, 6.258], [9.689, 9.49, 12.082], [4.977, 8.384, 10.128], [3.595, 8.977, 12.169], [1.553, 7.498, 8.762], [9.752, 8.802, 5.995], [9.444, 0.815, 5.406], [1.853, 4.984, 5.429], [3.473, 4.381, 11.239], [0.578, 5.084, 10.123], [5.028, 9.138, 13.034], [2.341, 1.389, 12.094], [3.654, 2.857, 10.284], [5.713, 1.515, 13.291], [6.16, 2.497, 9.59], [0.121, 3.906, 8.999], [8.699, 10.322, 7.873], [7.365, 9.003, 9.538], [7.632, 3.98, 10.897], [4.723, 6.232, 14.458], [0.405, 6.554, 9.398], [1.522, 1.74, 9.508], [2.088, 3.343, 7.363], [2.229, 4.941, 10.391], [8.327, 10.423, 9.418], [4.78, 3.028, 9.042], [8.364, 1.655, 9.488], [5.529, 2.814, 12.266], [5.295, 6.881, 6.394], [0.838, 9.709, 17.846], [7.806, 0.84, 23.716], [7.478, 9.59, 21.903], [4.746, 9.56, 19.55], [2.216, 0.779, 18.087], [0.063, 6.153, 17.999], [10.246, 0.845, 23.665], [4.949, 9.596, 21.707], [6.183, 2.567, 18.036], [2.178, 6.057, 19.078], [1.115, 4.34, 22.192], [2.555, 4.338, 23.718], [4.996, 7.844, 23.665], [8.951, 6.09, 23.292], [3.49, 1.036, 19.748], [7.806, 4.34, 23.72], [2.228, 2.59, 21.904], [4.6, 2.707, 19.384], [0.654, 7.182, 16.218], [6.08, 0.747, 20.008], [10.4, 2.736, 19.645], [3.458, 9.683, 17.984], [2.556, 0.839, 23.718], [7.597, 0.956, 16.312], [5.526, 6.566, 17.519], [6.033, 9.56, 17.929], [7.478, 2.591, 21.905], [3.7, 6.089, 23.293], [3.701, 9.588, 23.292], [6.365, 4.341, 22.193], [0.292, 5.742, 14.922], [5.344, 6.159, 19.449], [10.294, 9.4, 19.52], [2.228, 9.59, 21.903], [6.057, 7.959, 20.09], [8.867, 8.005, 19.657], [3.379, 4.419, 12.798], [1.016, 4.547, 20.06], [5.59, 3.612, 15.194], [6.093, 4.221, 20.027], [0.711, 0.806, 19.995], [2.383, 6.356, 17.11], [7.627, 3.934, 18.566], [1.114, 0.84, 22.192], [8.952, 2.59, 23.293], [10.246, 4.345, 23.662], [10.2, 2.597, 21.708], [3.795, 2.086, 17.461], [7.806, 7.84, 23.717], [1.115, 7.84, 22.19], [8.951, 9.59, 23.292], [2.555, 7.838, 23.716], [10.199, 9.599, 21.706], [10.199, 6.099, 21.706], [7.213, 0.705, 18.284], [0.936, 7.647, 20.027], [8.814, 10.026, 18.223], [9.583, 6.175, 19.745], [2.228, 6.088, 21.903], [7.653, 2.699, 15.458], [6.365, 7.84, 22.192], [9.023, 4.23, 19.974], [6.364, 0.839, 22.191], [9.487, 8.238, 16.019], [7.478, 6.089, 21.906], [10.246, 7.845, 23.663], [3.658, 7.394, 19.395], [3.7, 2.589, 23.294], [4.95, 2.596, 21.709], [4.996, 4.344, 23.665], [4.996, 0.841, 23.664], [4.949, 6.098, 21.708], [4.265, 2.548, 15.851], [9.259, 5.991, 13.283], [9.898, 10.52, 16.016], [4.498, 1.45, 14.408], [9.3, 7.995, 12.185], [1.657, 1.043, 15.956], [2.38, 10.49, 14.066], [7.622, 7.766, 17.444], [3.708, 4.631, 19.216], [6.644, 5.263, 12.866], [3.991, 7.965, 16.498], [0.796, 3.582, 15.976], [8.693, 2.105, 18.786], [8.275, 4.154, 16.71], [3.04, 3.734, 15.358], [1.034, 2.589, 18.04], [7.636, 5.957, 18.87], [4.53, 9.234, 14.535], [4.205, 4.566, 14.381], [1.808, 8.52, 15.328]]}, "run_times": ["melt and quench of 2 cells with the learned potential PET-MAD, 64 runs (164 atoms): 2,437 to 4,564 s each on 4 vCPUs (AMD EPYC, Intel Xeon).", "r²SCAN relaxation, 128 runs (164 atoms): 139 to 1,220 s each on 16 vCPUs (AMD EPYC, Intel Xeon).", "HSE06 single point, 4 runs (164 atoms): 522 to 1,167 s each on 16 vCPUs (AMD EPYC, Intel Xeon)."]}